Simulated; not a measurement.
{"formula": "CaYAuTe3", "space_group": "Cmcm", "property": "spin–orbit splittings at the band edges", "method": {"name": "r²SCAN with spin–orbit coupling", "program": "dft", "known_error": "In our tests on 11 semiconductors with no atom heavier than tellurium, r²SCAN's split-off energies were typically 5% under the measured ones (in Carrier and Wei, arXiv:cond-mat/0403409), while its gaps are usually too narrow, and its spin splittings have had only one test against measurement (Sakano et al., arXiv:1205.3005)."}, "notes": ["The bands, and so the gap, were made self-consistent with spin–orbit coupling, with no atom moved.", "The crystal has an inversion, which with time reversal keeps every level twofold, so no band's spins are split.", "Coordinates of k are in the reciprocal axes of the conventional cell.", "The remaining notes are on the crystal's structure and ground state.", "Without spin–orbit coupling, a narrow gap in r²SCAN+rVV10 of a compound of Sb, Te, Hg or Tl can be too wide as well as too narrow.", "With spin–orbit coupling a gap in r²SCAN+rVV10 is usually too narrow, so it needn't be nearer the real one than the gap without."], "caution": "Some of these results are doubtful; see the notes after them.", "structure": {"cell": {"a": 4.254, "b": 14.389, "c": 11.301}, "sites": [["Ca", "4c", 0, 0.2287, 0.25], ["Y", "4a", 0, 0, 0], ["Au", "4c", 0, 0.5304, 0.25], ["Te", "4c", 0, 0.9028, 0.25], ["Te", "8f", 0, 0.3523, 0.5593]], "relaxed_in": "r²SCAN+rVV10", "starting_structure": "a calculated one from the Alexandria database"}, "values": {"r²SCAN_gap_without_the_coupling_eV": 0.86, "r²SCAN_gap_with_the_coupling_eV": 0.67, "valence_top_at": "Γ", "conduction_bottom_at": "near k = (0, 0.75, 0)", "valence_spin_splitting_meV": 0, "valence_spin_splitting_coefficient_α_eV_Å": 0, "conduction_spin_splitting_meV": 0, "conduction_spin_splitting_coefficient_α_eV_Å": 0}, "ground_state": {"method": "r²SCAN+rVV10", "program": "dft", "energy_above_hull_meV_per_atom": 51, "magnetic_order": "none"}, "notes_on_the_results": {"notes": ["Without the coupling, the valence edge at Γ has three levels within 492 meV. With it, the second pair of levels there lies 213 meV lower than the first, and the third 859 meV lower. The closest fit to one threefold level has a split-off energy of 613 meV. That doesn't count as a value, since levels so far apart may be unrelated, and fit by chance.", "Without the coupling, the conduction edge isn't a threefold level that lies clear of the other bands, so it gets no split-off energy."]}, "run_times": {"this_property": ["r²SCAN single point, 2 runs (12 atoms): 13 s (24 k-points) and 18 s (108 k-points) on 4 vCPUs (Intel Xeon).", "r²SCAN single point with band energies (12 atoms, 80 k-points, bands at 100 k-points): 19 s on 16 vCPUs (AMD EPYC).", "r²SCAN single point with band energies (12 atoms, 80 k-points, bands at 12 k-points): 14 s on 4 vCPUs (Intel Xeon).", "r²SCAN+SOC single point with band energies (12 atoms, 81 k-points, with a search for the band edges over many further k-points): 15 s on 16 vCPUs (AMD EPYC).", "Together these used 12 vCPU-minutes."]}}